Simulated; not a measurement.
{"formula": "LaNiCu2Ga", "space_group": "Imm2", "property": "Bader charges", "method": {"name": "r²SCAN, with Bader's analysis of the density", "program": "our DFT code", "known_error": "In our tests on over 100 crystals, our DFT code's and VASP's mean charges of an element differed by 0.01 e in the median, and by about 0.3 e at most, in perchlorates, where our DFT code's match a calculation with all the electrons."}, "notes": ["Sites are numbered by element in the order of the structure's list, and are given only where an element's atoms differ by 0.05 e or more.", "A Bader charge is not an oxidation state: in a salt it's usually smaller, and in an alloy it also counts how the atoms share the space.", "Our own script averages the atoms' charges, and gives any maximum of the density on a bond between two like atoms of a non-metal or metalloid to those atoms.", "Electrons between the atoms, as in an electride, count as an atom's unless the density has a maximum there."], "values": {"mean_charges_e": {"La": 1.51, "Ni": -0.65, "Cu": -0.39, "Ga": -0.08}, "charges_of_unlike_sites_e": {"Cu1": -0.53, "Cu2": -0.25}, "mean_basin_volumes_Å3": {"La": 21.3, "Ni": 16.2, "Cu": 15.8, "Ga": 16.7}}, "structure": {"cell": {"a": 4.004, "b": 4.128, "c": 10.375}, "sites": [["La", "2a", 0, 0, 0], ["Ni", "2a", 0, 0, 0.3859], ["Cu", "2a", 0, 0, 0.6214], ["Cu", "2b", 0, 0.5, 0.2582], ["Ga", "2b", 0, 0.5, 0.7558]], "relaxed_in": "r²SCAN", "starting_structure": "a calculated one from the Alexandria database"}, "ground_state": {"method": "r²SCAN", "program": "our DFT code", "energy_above_hull_meV_per_atom": 81, "magnetic_order": "none"}, "run_times": {"this_property": ["Our DFT code, r²SCAN single point with Bader charges (5 atoms, 1,125 k-points): 49 s on 4 vCPUs (AMD EPYC)."]}}